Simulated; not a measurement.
{"material": "P2₁/m TaS₃(10-2) on Pmmn RuB₂(110)", "family": "joints between two conductors", "design": {"substrate": "RuB2", "film": "TaS3", "fit": 1}, "method": "One abrupt interface between two stoichiometric slabs in vacuum, at 0 K, with the film strained to the substrate. Indices are on the axes of each space group's standard setting. Each crystal was relaxed beforehand in r²SCAN+rVV10 in VASP. The learned potential PET-MAD ranked its faces and endings, and with D3 chose the arrangement, and but for magnetic metals and some other magnets set the film's thinning and inner displacements and each slab's far face, which DFT holds as they are. r²SCAN+rVV10 in our DFT code (PAW, 480 eV, dipole correction) relaxed up to 6 Å on each side of the interface, and the same atoms of each slab alone, for up to three pairs of endings. The values are those of the pair with the highest work of separation less the cost of its two cuts, which is the potential's less what the bare slabs gain in DFT.", "check_against_measurements": {"summary": "The works were compared with published values for 30 pairs. The 6 pairs of solid elements, whose values rest on estimated surface energies, were 0.27 J/m² off (root mean square), but the 24 of a metal on a carbide, nitride or boride, mostly measured as liquid drops and then raised by 28% (the median by which the solid metals' calculated surface energies exceed their liquids' measured surface tensions), were 1.3 J/m² too high on average, and their differences hardly beat predicting none (1.15 against 1.26 J/m²). The work functions of 41 faces, nearly all of elements, were 0.31 eV off, and 0.11 eV too low on average. Works between other compounds, and the distance, are unchecked. About a fifth of the library was added after this comparison: most of its magnets, ordered alloys and semimetals, every crystal of over 24 atoms, and those with Pr, Nd or a noble gas.", "properties": {"work of separation": {"bar": "missed, with an error in a change of 1.18 J/m², against a bar of 0.45 and 1.44 for predicting no change", "least_change_taken_as_resolved": "1.45 J/m²"}, "contact potential": {"bar": "missed, with an error in a change of 0.41 eV, against a bar of 0.30 and 0.82 for predicting no change", "least_change_taken_as_resolved": "0.45 eV"}}}, "warnings": ["Nothing tests how far the two crystals would react in time, or whether this interface could be grown. Other faces, endings or oxygen contents can give very different values."], "caution": "Some of these results are doubtful; see the notes after them.", "substrate": {"formula": "RuB2", "space_group": "Pmmn", "lattice_lengths_A": [2.861, 4.645, 4.038], "face": "(110)", "cells_in_the_ending": 1, "outer_planes_before_relaxing": "B₂, Ru₂ at 0.5 Å, B₂ at 1.0 Å, B₂ at 2.4 Å", "on_the_relaxed_bare_face": "each element's outermost atom lies at a depth of 0.0 Å for B and 0.4 Å for Ru", "bare_work_function_eV": 5.38}, "film": {"formula": "TaS3", "space_group": "P2_1/m", "lattice_lengths_A": [9.538, 3.348, 14.719], "face": "(10-2)", "cells_in_the_ending": 1, "outer_planes_before_relaxing": "S, S at 0.7 Å, S₂ at 1.3 Å, Ta₂S₂ at 1.8 Å (the cut goes through a plane of S₂, and leaves it partly filled, with S)", "on_the_relaxed_bare_face": "each element's outermost atom lies at a depth of 0.0 Å for S and 1.4 Å for Ta", "note": "The lattice lengths are the unstrained crystal's, and the bare levels the strained film's.", "bare_work_function_eV": 4.8}, "fit": "2 cells of TaS₃(10-2) on 6 of RuB₂(110), with [010] along [1-11], in 132.2 Å² and 276 atoms; the film is strained by +2.1% and −4.8% in the plane and +1.1% along its normal", "values": {"work_of_separation_J_per_m2": 0.97, "shortest_distance_across_A": 1.88, "contact_potential_eV": -0.58}, "standard_errors": {}, "definitions": {"work_of_separation_J_per_m2": "The energy to part the interface into two relaxed slabs, with the film still strained.", "shortest_distance_across_A": "The shortest distance between an atom of the substrate and one of the film.", "contact_potential_eV": "The film's work function less the substrate's, on the bare faces that join."}, "search": ["the learned potential PET-MAD, with D3's dispersion, relaxed 32 placings of 2 pairs of endings, and has a work of separation of 1.10 J/m² for this one", "RuB₂ ends, before relaxing and in one cell of its face, in B₂, Ru₂ at 0.5 Å, B₂ at 1.0 Å, B₂ at 2.4 Å", "TaS₃ ends, before relaxing and in one cell of its face, in S, S at 0.7 Å, S₂ at 1.3 Å, Ta₂S₂ at 1.8 Å (the cut goes through a plane of S₂, and leaves it partly filled, with S)"], "other_endings": ["in the same DFT with TaS₃ ending in S, S₂ at 1.5 Å, TaS at 1.7 Å (the cut goes through a plane of Ta₂S₂, and leaves it partly filled, with S), which ranks 0.51 J/m² behind: contact potential −0.17 eV and work of separation 0.48 J/m², with a bare work function of 5.21 eV for TaS₃ and S–B nearest across (its joined cell's furthest atom, of S, moved 1.33 Å; less sure, for a rearranged joined cell)"], "bonding": "shortest distance across 1.88 Å (S–B, the film's atom first); contacts within 1.17 times their covalent radii and 0.7 Å of both atoms' shortest: S–B 4.5 per nm² at 1.88–2.07 Å, S–Ru 1.5 per nm² at 2.37–2.46 Å, Ta–B 0.8 per nm² at 2.77 Å, Ta–Ru 0.8 per nm² at 3.36 Å", "structure": {"cell_A": [[4.038, 5.455, 0.0], [-16.151, 10.911, 0.0], [0.0, 0.0, 40.32]], "symbols": "B B Ru Ru B B B B Ru Ru B B B B Ru Ru B B B B Ru Ru B B B B Ru Ru B B B B Ru Ru B B B B Ru Ru B B B B Ru Ru B B B B Ru Ru B B B B Ru Ru B B B B Ru Ru B B B B Ru Ru B B B B Ru Ru B B B B Ru Ru B B B B Ru Ru B B B B Ru Ru B B B B Ru Ru B B B B Ru Ru B B B B Ru Ru B B B B Ru Ru B B B B Ru Ru B B B B Ru Ru B B B B Ru Ru B B B B Ru Ru B B B B Ru Ru B B B B Ru Ru B B B B Ru Ru B B B B Ru Ru B B B B Ru Ru B B B B Ru Ru B B S S S S S Ta Ta S S S Ta S S Ta S S S Ta Ta S S S S S S S S S S Ta Ta S S S Ta S S Ta S S S Ta Ta S S S S S S S S S S Ta Ta S S S Ta S S Ta S S S Ta Ta S S S S S S S S S S Ta Ta S S S Ta S S Ta S S S Ta Ta S S S S S", "substrate_atoms": 180, "positions_from_the_learned_potential_A": [[-9.51, 12.36, 7.2], [-10.67, 15.09, 7.2], [-11.49, 11.52, 7.59], [-12.73, 8.8, 7.59], [-10.67, 13.48, 7.86], [-13.55, 10.75, 7.85], [-9.54, 13.85, 9.48], [-10.65, 11.12, 9.48], [-11.5, 13.08, 10.0], [-12.73, 10.36, 10.0], [-10.64, 15.03, 10.44], [-9.54, 12.3, 10.44], [-13.58, 9.91, 11.91], [-10.65, 12.64, 11.91], [-11.5, 14.59, 12.39], [-8.69, 11.86, 12.39], [-10.65, 11.09, 12.87], [-9.54, 13.82, 12.87], [-9.54, 11.43, 14.35], [-10.64, 14.15, 14.35], [-15.54, 10.64, 14.79], [-8.69, 13.37, 14.81], [-10.65, 12.6, 15.32], [-13.58, 9.87, 15.32], [-9.53, 12.95, 16.91], [-14.74, 10.23, 16.94], [-11.54, 12.2, 17.19], [-12.77, 9.5, 17.2], [-10.68, 14.07, 17.59], [-9.57, 11.38, 17.69], [-5.47, 6.91, 7.2], [-6.64, 9.64, 7.2], [-7.46, 6.07, 7.59], [-4.65, 8.8, 7.59], [-6.63, 8.02, 7.86], [-5.48, 10.75, 7.85], [-5.5, 8.4, 9.48], [-6.61, 5.67, 9.48], [-7.46, 7.63, 10.0], [-4.65, 10.36, 10.0], [-6.61, 9.57, 10.44], [-5.5, 6.84, 10.44], [-5.5, 9.91, 11.91], [-6.61, 7.18, 11.91], [-7.46, 9.14, 12.39], [-4.66, 6.41, 12.39], [-6.61, 5.64, 12.87], [-5.5, 8.36, 12.87], [-5.51, 5.99, 14.33], [-6.6, 8.71, 14.34], [-7.46, 10.66, 14.83], [-4.65, 7.93, 14.81], [-6.6, 7.17, 15.29], [-5.5, 9.89, 15.31], [-5.51, 7.54, 16.82], [-6.58, 10.24, 16.8], [-7.47, 6.75, 17.19], [-4.63, 9.46, 17.22], [-6.6, 8.7, 17.77], [-5.48, 5.94, 17.54], [-9.51, 6.91, 7.2], [-10.67, 9.64, 7.2], [-7.46, 11.52, 7.59], [-8.69, 8.8, 7.59], [-10.67, 8.02, 7.86], [-9.51, 10.75, 7.85], [-9.54, 8.4, 9.48], [-6.61, 11.12, 9.48], [-7.46, 13.08, 10.0], [-8.69, 10.36, 10.0], [-10.64, 9.57, 10.44], [-9.54, 6.84, 10.44], [-9.54, 9.91, 11.91], [-6.61, 12.64, 11.91], [-11.5, 9.14, 12.39], [-8.69, 6.41, 12.39], [-6.61, 11.09, 12.87], [-9.54, 8.36, 12.87], [-5.51, 11.44, 14.34], [-10.65, 8.7, 14.35], [-11.5, 10.64, 14.8], [-8.69, 7.93, 14.83], [-6.6, 12.61, 15.33], [-9.55, 9.88, 15.31], [-9.54, 7.53, 16.82], [-10.67, 10.21, 16.87], [-7.41, 12.15, 17.22], [-8.64, 9.48, 17.19], [-10.62, 8.66, 17.74], [-5.45, 11.47, 17.84], [-1.43, 6.91, 7.2], [-2.6, 9.64, 7.2], [-3.42, 6.07, 7.59], [-4.65, 3.34, 7.59], [-2.59, 8.02, 7.86], [-5.48, 5.3, 7.85], [-1.46, 8.4, 9.48], [-2.57, 5.67, 9.48], [-3.42, 7.63, 10.0], [-4.65, 4.9, 10.0], [-2.57, 9.57, 10.44], [-1.47, 6.84, 10.44], [-5.5, 4.45, 11.91], [-2.58, 7.18, 11.91], [-3.42, 9.14, 12.39], [-0.62, 6.41, 12.39], [-2.58, 5.64, 12.87], [-1.46, 8.36, 12.87], [-1.47, 5.97, 14.35], [-2.57, 8.71, 14.33], [-7.48, 5.21, 14.79], [-0.62, 7.93, 14.8], [-2.58, 7.15, 15.3], [-5.52, 4.44, 15.25], [-1.44, 7.48, 16.8], [-6.64, 4.81, 16.82], [-3.44, 6.78, 17.23], [-4.68, 4.05, 17.16], [-2.59, 8.67, 17.5], [-1.46, 5.91, 17.66], [-13.55, 12.36, 7.2], [1.44, 4.18, 7.2], [-15.53, 11.52, 7.59], [-12.73, 14.25, 7.59], [1.45, 2.57, 7.86], [2.6, 5.3, 7.85], [-13.57, 13.85, 9.48], [-14.69, 11.12, 9.48], [0.62, 2.17, 10.0], [3.42, 4.9, 10.0], [1.47, 4.12, 10.44], [-13.58, 12.3, 10.44], [2.58, 4.45, 11.91], [-14.69, 12.64, 11.91], [0.62, 3.68, 12.39], [-12.73, 11.86, 12.39], [-14.69, 11.09, 12.87], [-13.58, 13.82, 12.87], [-13.59, 11.42, 14.35], [1.47, 3.22, 14.34], [0.62, 5.17, 14.76], [-12.73, 13.36, 14.79], [-14.7, 12.59, 15.31], [2.57, 4.4, 15.29], [-13.57, 12.96, 16.92], [1.42, 4.74, 16.87], [0.59, 1.28, 17.21], [-12.75, 14.92, 17.19], [1.42, 3.16, 17.59], [-13.59, 11.36, 17.61], [-1.43, 1.45, 7.2], [-2.6, 4.18, 7.2], [0.62, 6.07, 7.59], [-0.61, 3.34, 7.59], [-2.59, 2.57, 7.86], [-1.44, 5.3, 7.85], [-1.46, 2.94, 9.48], [1.46, 5.67, 9.48], [0.62, 7.63, 10.0], [-0.61, 4.9, 10.0], [-2.57, 4.12, 10.44], [-1.47, 1.39, 10.44], [-1.46, 4.45, 11.91], [1.46, 7.18, 11.91], [-3.42, 3.68, 12.39], [-0.62, 0.95, 12.39], [1.46, 5.64, 12.87], [-1.46, 2.91, 12.87], [2.57, 5.96, 14.34], [-2.58, 3.24, 14.34], [-3.43, 5.19, 14.81], [-0.63, 2.46, 14.78], [1.46, 7.13, 15.26], [-1.46, 4.41, 15.3], [-1.51, 2.05, 16.93], [-2.56, 4.76, 16.79], [0.6, 6.65, 17.08], [-0.61, 3.95, 17.19], [-2.66, 3.2, 17.67], [2.56, 5.88, 17.57], [-4.83, 10.09, 33.12], [-6.47, 11.26, 32.4], [-1.08, 7.48, 32.11], [1.61, 5.5, 31.93], [-4.16, 7.54, 31.39], [-6.24, 9.0, 31.33], [-0.84, 5.21, 31.34], [-8.45, 12.57, 31.18], [-10.44, 13.93, 29.82], [1.17, 5.86, 29.96], [-2.47, 8.43, 29.72], [-4.66, 9.94, 29.63], [-7.74, 10.02, 29.53], [-9.94, 11.52, 29.48], [-13.56, 14.01, 29.37], [-1.99, 6.0, 29.3], [-3.99, 7.41, 28.0], [-11.76, 14.81, 27.82], [-6.17, 10.97, 27.82], [-8.25, 12.41, 27.8], [1.91, 3.6, 27.47], [-11.38, 12.44, 27.23], [-5.92, 8.72, 26.78], [0.61, 6.44, 26.46], [-7.58, 9.88, 26.02], [-1.04, 7.6, 25.71], [-11.74, 14.74, 25.22], [-8.89, 12.66, 24.96], [1.3, 3.89, 24.77], [-0.78, 5.34, 24.69], [-11.37, 12.37, 24.61], [-3.05, 9.01, 24.35], [-4.82, 10.26, 22.29], [-9.55, 13.13, 23.05], [2.96, 4.78, 23.12], [0.85, 6.25, 23.02], [-2.17, 6.37, 22.77], [-4.35, 7.87, 22.58], [-7.9, 10.39, 22.0], [-12.72, 13.29, 22.59], [1.5, 3.71, 21.26], [-6.46, 11.38, 20.26], [-0.47, 7.24, 21.1], [-2.56, 8.78, 20.94], [-8.75, 10.72, 19.29], [-5.73, 9.07, 19.38], [-0.08, 4.82, 20.33], [-2.14, 6.28, 19.36], [-6.85, 7.36, 33.12], [-8.49, 8.53, 32.4], [-3.1, 4.75, 32.11], [-0.41, 2.78, 31.93], [-6.18, 4.81, 31.39], [-8.25, 6.27, 31.33], [-2.86, 2.48, 31.34], [-10.46, 9.84, 31.18], [-12.46, 11.21, 29.82], [-0.85, 3.13, 29.96], [-4.49, 5.7, 29.72], [-6.68, 7.21, 29.63], [-9.76, 7.29, 29.53], [-11.96, 8.79, 29.48], [-15.58, 11.28, 29.37], [-4.01, 3.27, 29.3], [-6.01, 4.68, 28.0], [-13.78, 12.08, 27.82], [-8.19, 8.25, 27.82], [-10.27, 9.68, 27.8], [-0.1, 0.87, 27.47], [-13.4, 9.71, 27.23], [-7.94, 5.99, 26.78], [-1.4, 3.71, 26.46], [-9.6, 7.15, 26.02], [-3.06, 4.87, 25.71], [-13.76, 12.02, 25.22], [-10.9, 9.94, 24.96], [-0.71, 1.16, 24.77], [-2.79, 2.61, 24.69], [-13.39, 9.64, 24.61], [-5.05, 6.32, 24.34], [-6.85, 7.54, 22.28], [-11.58, 10.41, 23.06], [0.95, 2.06, 23.12], [-1.16, 3.53, 23.03], [-4.19, 3.62, 22.78], [-6.38, 5.14, 22.63], [-10.1, 7.54, 22.18], [-14.73, 10.55, 22.62], [-0.47, 0.95, 21.31], [-8.74, 8.59, 20.67], [-2.5, 4.5, 21.12], [-4.65, 5.97, 20.96], [-11.01, 8.36, 19.55], [-8.2, 6.5, 19.48], [-2.02, 2.04, 20.42], [-3.78, 3.42, 19.26]], "relaxed_positions_A": [[-9.51, 12.36, 7.2], [-10.67, 15.09, 7.2], [-11.49, 11.52, 7.59], [-12.73, 8.8, 7.59], [-10.67, 13.48, 7.86], [-13.55, 10.75, 7.85], [-9.54, 13.85, 9.48], [-10.65, 11.12, 9.48], [-11.5, 13.08, 10.0], [-12.73, 10.36, 10.0], [-10.64, 15.03, 10.44], [-9.54, 12.3, 10.44], [-13.58, 9.91, 11.91], [-10.65, 12.64, 11.91], [-11.5, 14.59, 12.39], [-8.69, 11.86, 12.39], [-10.65, 11.09, 12.87], [-9.54, 13.82, 12.87], [-9.54, 11.43, 14.36], [-10.64, 14.15, 14.35], [-15.55, 10.64, 14.8], [-8.68, 13.37, 14.81], [-10.65, 12.61, 15.33], [-13.58, 9.87, 15.31], [-9.54, 12.95, 16.92], [-14.74, 10.25, 16.92], [-11.55, 12.2, 17.19], [-12.77, 9.5, 17.19], [-10.68, 14.1, 17.59], [-9.58, 11.41, 17.72], [-5.47, 6.91, 7.2], [-6.64, 9.64, 7.2], [-7.46, 6.07, 7.59], [-4.65, 8.8, 7.59], [-6.63, 8.02, 7.86], [-5.48, 10.75, 7.85], [-5.5, 8.4, 9.48], [-6.61, 5.67, 9.48], [-7.46, 7.63, 10.0], [-4.65, 10.36, 10.0], [-6.61, 9.57, 10.44], [-5.5, 6.84, 10.44], [-5.5, 9.91, 11.91], [-6.61, 7.18, 11.91], [-7.46, 9.14, 12.39], [-4.66, 6.41, 12.39], [-6.61, 5.64, 12.87], [-5.5, 8.36, 12.87], [-5.52, 5.99, 14.33], [-6.6, 8.71, 14.35], [-7.46, 10.64, 14.82], [-4.66, 7.91, 14.81], [-6.6, 7.18, 15.31], [-5.5, 9.89, 15.31], [-5.53, 7.59, 16.91], [-6.59, 10.25, 16.87], [-7.5, 6.77, 17.21], [-4.61, 9.49, 17.14], [-6.6, 8.74, 17.85], [-5.47, 5.98, 17.53], [-9.51, 6.91, 7.2], [-10.67, 9.64, 7.2], [-7.46, 11.52, 7.59], [-8.69, 8.8, 7.59], [-10.67, 8.02, 7.86], [-9.51, 10.75, 7.85], [-9.54, 8.4, 9.48], [-6.61, 11.12, 9.48], [-7.46, 13.08, 10.0], [-8.69, 10.36, 10.0], [-10.64, 9.57, 10.44], [-9.54, 6.84, 10.44], [-9.54, 9.91, 11.91], [-6.61, 12.64, 11.91], [-11.5, 9.14, 12.39], [-8.69, 6.41, 12.39], [-6.61, 11.09, 12.87], [-9.54, 8.36, 12.87], [-5.52, 11.44, 14.35], [-10.64, 8.71, 14.36], [-11.5, 10.64, 14.8], [-8.69, 7.93, 14.85], [-6.62, 12.61, 15.33], [-9.55, 9.88, 15.35], [-9.57, 7.55, 16.86], [-10.68, 10.22, 16.9], [-7.45, 12.16, 17.21], [-8.67, 9.49, 17.25], [-10.68, 8.66, 17.81], [-5.49, 11.45, 17.82], [-1.43, 6.91, 7.2], [-2.6, 9.64, 7.2], [-3.42, 6.07, 7.59], [-4.65, 3.34, 7.59], [-2.59, 8.02, 7.86], [-5.48, 5.3, 7.85], [-1.46, 8.4, 9.48], [-2.57, 5.67, 9.48], [-3.42, 7.63, 10.0], [-4.65, 4.9, 10.0], [-2.57, 9.57, 10.44], [-1.47, 6.84, 10.44], [-5.5, 4.45, 11.91], [-2.58, 7.18, 11.91], [-3.42, 9.14, 12.39], [-0.62, 6.41, 12.39], [-2.58, 5.64, 12.87], [-1.46, 8.36, 12.87], [-1.47, 5.96, 14.35], [-2.58, 8.7, 14.34], [-7.47, 5.21, 14.78], [-0.61, 7.93, 14.8], [-2.58, 7.16, 15.29], [-5.53, 4.44, 15.25], [-1.43, 7.49, 16.79], [-6.64, 4.85, 16.85], [-3.45, 6.8, 17.23], [-4.67, 4.08, 17.18], [-2.6, 8.68, 17.44], [-1.45, 5.95, 17.69], [-13.55, 12.36, 7.2], [1.44, 4.18, 7.2], [-15.53, 11.52, 7.59], [-12.73, 14.25, 7.59], [1.45, 2.57, 7.86], [2.6, 5.3, 7.85], [-13.57, 13.85, 9.48], [-14.69, 11.12, 9.48], [0.62, 2.17, 10.0], [3.42, 4.9, 10.0], [1.47, 4.12, 10.44], [-13.58, 12.3, 10.44], [2.58, 4.45, 11.91], [-14.69, 12.64, 11.91], [0.62, 3.68, 12.39], [-12.73, 11.86, 12.39], [-14.69, 11.09, 12.87], [-13.58, 13.82, 12.87], [-13.59, 11.42, 14.35], [1.47, 3.23, 14.35], [0.61, 5.17, 14.78], [-12.73, 13.36, 14.8], [-14.7, 12.6, 15.31], [2.57, 4.41, 15.3], [-13.57, 12.97, 16.9], [1.44, 4.76, 16.91], [0.6, 1.3, 17.2], [-12.74, 14.92, 17.19], [1.44, 3.17, 17.6], [-13.59, 11.38, 17.62], [-1.43, 1.45, 7.2], [-2.6, 4.18, 7.2], [0.62, 6.07, 7.59], [-0.61, 3.34, 7.59], [-2.59, 2.57, 7.86], [-1.44, 5.3, 7.85], [-1.46, 2.94, 9.48], [1.46, 5.67, 9.48], [0.62, 7.63, 10.0], [-0.61, 4.9, 10.0], [-2.57, 4.12, 10.44], [-1.47, 1.39, 10.44], [-1.46, 4.45, 11.91], [1.46, 7.18, 11.91], [-3.42, 3.68, 12.39], [-0.62, 0.95, 12.39], [1.46, 5.64, 12.87], [-1.46, 2.91, 12.87], [2.57, 5.96, 14.35], [-2.57, 3.25, 14.34], [-3.43, 5.19, 14.82], [-0.62, 2.47, 14.81], [1.46, 7.14, 15.29], [-1.45, 4.42, 15.32], [-1.49, 2.07, 16.94], [-2.56, 4.79, 16.8], [0.62, 6.68, 17.13], [-0.62, 3.99, 17.23], [-2.64, 3.22, 17.68], [2.59, 5.91, 17.56], [-4.82, 10.05, 33.11], [-6.45, 11.21, 32.39], [-1.07, 7.44, 32.1], [1.62, 5.46, 31.92], [-4.14, 7.49, 31.38], [-6.22, 8.95, 31.32], [-0.83, 5.16, 31.32], [-8.43, 12.53, 31.17], [-10.42, 13.89, 29.81], [1.19, 5.81, 29.94], [-2.45, 8.38, 29.71], [-4.64, 9.9, 29.62], [-7.72, 9.98, 29.52], [-9.93, 11.48, 29.46], [-13.54, 13.97, 29.36], [-1.98, 5.96, 29.29], [-3.97, 7.37, 27.99], [-11.74, 14.76, 27.81], [-6.15, 10.93, 27.81], [-8.24, 12.36, 27.79], [1.93, 3.56, 27.45], [-11.37, 12.4, 27.22], [-5.91, 8.68, 26.76], [0.63, 6.39, 26.45], [-7.56, 9.84, 26.01], [-1.02, 7.56, 25.69], [-11.72, 14.7, 25.21], [-8.86, 12.62, 24.94], [1.32, 3.85, 24.74], [-0.76, 5.3, 24.67], [-11.35, 12.34, 24.59], [-2.95, 8.92, 24.42], [-4.82, 10.2, 22.47], [-9.52, 13.09, 23.04], [2.99, 4.74, 23.13], [0.87, 6.22, 23.0], [-2.15, 6.32, 22.76], [-4.34, 7.82, 22.66], [-7.98, 10.4, 22.09], [-12.7, 13.25, 22.57], [1.52, 3.66, 21.22], [-6.57, 11.47, 20.37], [-0.46, 7.26, 21.1], [-2.58, 8.77, 21.0], [-8.89, 10.92, 19.42], [-6.26, 8.97, 19.69], [-0.11, 4.79, 20.33], [-2.15, 6.28, 19.41], [-6.83, 7.32, 33.11], [-8.47, 8.48, 32.39], [-3.08, 4.71, 32.1], [-0.4, 2.73, 31.92], [-6.16, 4.77, 31.38], [-8.24, 6.22, 31.32], [-2.85, 2.44, 31.32], [-10.45, 9.8, 31.17], [-12.44, 11.16, 29.81], [-0.83, 3.09, 29.94], [-4.47, 5.65, 29.71], [-6.66, 7.17, 29.62], [-9.74, 7.25, 29.52], [-11.95, 8.75, 29.46], [-15.56, 11.24, 29.36], [-3.99, 3.23, 29.29], [-5.99, 4.64, 27.99], [-13.76, 12.04, 27.81], [-8.17, 8.2, 27.81], [-10.25, 9.64, 27.79], [-0.09, 0.83, 27.45], [-13.39, 9.67, 27.22], [-7.93, 5.95, 26.76], [-1.39, 3.66, 26.45], [-9.58, 7.11, 26.01], [-3.04, 4.83, 25.69], [-13.74, 11.98, 25.21], [-10.88, 9.9, 24.95], [-0.68, 1.11, 24.76], [-2.77, 2.56, 24.68], [-13.37, 9.61, 24.6], [-4.95, 6.22, 24.42], [-6.87, 7.48, 22.5], [-11.53, 10.35, 23.04], [0.97, 2.01, 23.12], [-1.14, 3.47, 23.02], [-4.18, 3.59, 22.82], [-6.38, 5.11, 22.7], [-10.0, 7.55, 22.17], [-14.7, 10.51, 22.6], [-0.44, 0.88, 21.28], [-8.64, 8.65, 20.53], [-2.54, 4.43, 21.13], [-4.67, 5.95, 21.02], [-10.96, 8.48, 19.66], [-8.33, 6.32, 19.48], [-2.0, 1.99, 20.38], [-3.81, 3.41, 19.28]], "largest_force_eV_per_A": 0.13}, "notes_on_the_results": {"warnings": ["The joined cell has rearranged, moving an atom of S in TaS₃ by 1.4 Å, and another search could end elsewhere.", "The crystals have begun to react or mix, and the values include that. These atoms have lost at least half of their shortest bonds to their own crystal, and are bonded to the other: 2 S of TaS₃ (from S to B).", "Alone, the slab of TaS₃ has rearranged, moving an atom of S by 1.6 Å. Its bare levels are that slab's, and the work is measured against it."]}, "run_times": ["structure search with the learned potential PET-MAD and D3 (276 atoms): 606 s on 16 vCPUs (AMD EPYC).", "r²SCAN+rVV10 relaxation of a slab in our DFT code, 4 runs (96 to 276 atoms): 321 to 3,007 s each on 16 vCPUs (Intel Xeon).", "r²SCAN+rVV10 single point of a slab in our DFT code, 2 runs (276 atoms): 389 to 398 s each on 60 vCPUs (AMD EPYC, Intel Xeon).", "r²SCAN+rVV10 single point of a slab in our DFT code, 3 runs (96 to 180 atoms): 129 to 581 s each on 16 vCPUs (Intel Xeon).", "r²SCAN+rVV10 relaxation of a slab in our DFT code (276 atoms): 3,049 s on 60 vCPUs (Intel Xeon)."]}